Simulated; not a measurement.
{"formula": "La4Co2Cd3", "space_group": "P2/m", "property": "orbital make-up of the electronic states", "method": {"name": "r²SCAN, with Löwdin's projections of the states", "program": "our DFT code", "known_error": "In our tests on 61 crystals, our DFT code and VASP agreed within 0.05 eV on a centre and 1 point on a share nine times in ten, but another choice of orbitals often changes a share by 10 to 60% of itself, and typically moves a centre by 0.1 eV, or by 0.3 for an early metal's d and 0.7 for a metal's p."}, "notes": ["Our DFT code projects the states on free atoms' orbitals, made orthogonal by Löwdin's method, and our own script averages over energy, so counts and shares are approximate.", "A shell's centre is the mean energy of the middle 80% of its filled states, over all its element's atoms, and its marks are the means around their 10% and 90% points. Its count includes its share of the bonds, so a formally empty shell has one too.", "In our tests against measurement (in arXiv:1505.05245 and arXiv:2007.11150), r²SCAN put the d states of Zn and Cd 1.6 to 3.2 eV too high.", "Energies are from the Fermi level, and states are counted down to −12 eV, or −17 for La 5d and Cd 4d. A shell may have gaps between its marks, so its centre is a mean and needn't be a level. Weight in a distant band can pull a mark far out, and the centre too.", "Densities of states are of both spins, and are converged to about 5%, except beside narrow peaks and in dips. Those at the Fermi level are averaged over about 0.1 eV, so beside a steep edge they take in its tail.", "The rest of the states lies in shells that aren't named, such as most elements' outer s, or in no orbital, as between the atoms. Most metals' empty p shells aren't projected on, so their neighbours' counts and shares take in part of that weight.", "The d shell of La is wide enough to take in part of the neighbours' states, so its weight in the filled states and at the Fermi level can be too high.", "The f shell of La is empty in the free atom, so its count is mixed in from other states, and its weight in the filled states and at the Fermi level depends much on the projection.", "The remaining notes are on the crystal's structure and ground state.", "r²SCAN puts the magnetic metals Cr, Fe and Co too low in energy beside many of their compounds, so one that has been made can seem unstable, most of all where that element is among its competing phases.", "r²SCAN can give a metal moments that are too large, or that the real one lacks, and can choose the wrong order."], "caution": "The crystal's structure or ground state is in some doubt; see the notes after the results.", "values": {"filled_shells": {"La 5d": {"electrons_per_atom": 2.6, "centre_eV": -1.65, "lower_mark_eV": -3.9, "upper_mark_eV": -0.3}, "La 4f": {"electrons_per_atom": 0.2, "centre_eV": -1.14, "lower_mark_eV": -3.2, "upper_mark_eV": -0.2}, "Co 3d": {"electrons_per_atom": 7.8, "centre_eV": -1.89, "lower_mark_eV": -3.1, "upper_mark_eV": -0.8}, "Cd 4d": {"electrons_per_atom": 9.9, "centre_eV": -8.87, "lower_mark_eV": -9.0, "upper_mark_eV": -8.7}}, "states_at_the_fermi_level_per_eV_per_atom": 0.74, "mean_states_per_eV_per_atom_in_ranges_from_the_fermi_level": {"−1.5 to 0 eV": 1.02, "−0.3 to 0 eV": 0.76, "0 to 0.3 eV": 0.71, "0 to 1.5 eV": 0.88}, "shares_at_the_fermi_level_percent": {"La 5d": 52, "Co 3d": 15, "La 4f": 6, "the rest": 25}, "states_at_the_fermi_level_per_eV_per_atom_of_its_element": {"La 5d": 0.87, "La 4f": 0.11, "Co 3d": 0.51, "Cd 4d": 0.01}}, "structure": {"cell": {"a": 7.788, "b": 3.775, "c": 8.444, "beta": 108.34}, "sites": [["La", "2m", 0.0895, 0, 0.7157], ["La", "2m", 0.3902, 0, 0.1908], ["Co", "2n", 0.3535, 0.5, 0.9016], ["Cd", "1b", 0, 0.5, 0], ["Cd", "2n", 0.3061, 0.5, 0.5075]], "relaxed_in": "r²SCAN", "starting_structure": "a calculated one from the Open Quantum Materials Database"}, "ground_state": {"method": "r²SCAN", "program": "our DFT code", "energy_above_hull_meV_per_atom": 39, "magnetic_order": "antiferromagnetic", "kind_of_order_is_decided_in_this_method": false}, "notes_on_the_results": {"notes": ["Within 1.5 eV of the Fermi level the density of states, per eV and atom and averaged over about 0.1 eV, is highest (1.44) at −1.35 eV. It stays above half of that from −2.43 to −0.12 eV, which reaches beyond those 1.5 eV. Within 1.5 eV of the Fermi level it is lowest (0.69) at +0.20 eV.", "The remaining notes are on the crystal's structure and ground state.", "The magnetic order is undecided, since the lowest states are too close to rank with confidence."]}, "run_times": {"this_property": ["Our DFT code, r²SCAN single point with density of states (18 atoms, 120 k-points, 595-point k-mesh for the density of states, spin-polarised): 98 s on 16 vCPUs (AMD EPYC)."]}}